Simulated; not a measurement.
{"formula": "Ba2CrO3F", "space_group": "P4/nmm", "property": "magnetic ground state among collinear orders", "method": {"name": "r²SCAN+U (U = 1 eV on Cr)", "program": "dft", "known_error": "On oxides and halides with a U in our tests, it told rightly whether a magnet has a net moment or is an antiferromagnet in 158 of 184, missed measured ordered moments by 0.3 μB on average, and gave an order to 10 of 11 that really have none. Its competing phases and elements may have used any of our builds. Put on one zero, their energies agreed within 0.13 meV per atom in nine of ten, but about one magnetic run in fifty ended in another state."}, "notes": ["The moments are spins alone, and a site's is that within a sphere whose radius is about 0.4 of its atom's shortest bond.", "In our tests on oxides, the gap in r²SCAN with a U missed measured ones by 0.5 eV on average, and was about as often too wide as too narrow."], "caution": "Some of these results are doubtful; see the notes after them.", "values": {"magnetic_order": "antiferromagnetic", "kind_of_order_is_decided_in_this_method": true, "net_moment_μB_per_formula_unit": 0.0, "site_moments_μB": {"Cr": [2.3, -2.3]}, "list_of_orders": [{"order": "the ground state's order (spins opposed in all of the Cr–Cr pairs at 3.99 Å, half at 6.96 Å and half at 7.86 Å)", "energy_meV_per_magnetic_atom": -6.0}, {"order": "spins opposed in half of the Cr–Cr pairs at 3.99 Å, half at 6.96 Å and half at 7.86 Å", "energy_meV_per_magnetic_atom": -4.5}, {"order": "spins opposed in none of the Cr–Cr pairs at 3.99 Å, all at 6.96 Å and none at 7.86 Å", "energy_meV_per_magnetic_atom": -0.5}, {"order": "spins opposed in none of the Cr–Cr pairs at 3.99 Å, all at 6.96 Å and all at 7.86 Å", "energy_meV_per_magnetic_atom": -0.4}, {"order": "parallel spins", "energy_meV_per_magnetic_atom": 0}]}, "structure": {"origin_choice": 2, "cell": {"a": 3.995, "c": 13.628}, "sites": [["Ba", "2c", 0.25, 0.25, 0.1043], ["Ba", "2c", 0.25, 0.25, 0.3772], ["Cr", "2c", 0.25, 0.25, 0.7657], ["O", "2c", 0.25, 0.25, 0.9049], ["O", "4f", 0.75, 0.25, 0.2511], ["F", "2c", 0.25, 0.25, 0.5839]], "relaxed_in": "r²SCAN+U (U = 1 eV on Cr)", "starting_structure": "a calculated one from the Open Quantum Materials Database"}, "ground_state": {"method": "r²SCAN+U", "program": "dft", "energy_above_hull_meV_per_atom": 0}, "notes_on_the_results": {"notes": ["By their coarse meshes of k-points, the list's energies can be several meV off.", "Spins are opposed in all of the Cr–Cr pairs at 4.00 Å and in none at 5.65 Å. The spins form alternating (110) layers, 2.8 Å apart. The pairs that O bridges at over 140° are Cr–O–Cr at 4.00 Å (167°), all opposed.", "This is the lowest state found from seven collinear starts. The list's distances and energies, per Cr, are from rougher runs with fewer k-points, on the structure relaxed from parallel spins. With the two compared states relaxed and with the full k-points, this state lies 10.6 meV per Cr below parallel spins. The list leaves out further states, from +0.1 up."]}}